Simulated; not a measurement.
{"formula": "SnGeVO6", "space_group": "P4_2nm", "property": "altermagnetism and spin splitting", "method": {"name": "r²SCAN+U (U = 1 eV on V)", "program": "dft", "known_error": "Its classing of a given order agreed with a second analysis for all 137 antiferromagnets in our tests, and r²SCAN overstated the largest splitting by 40% in the one metal that we set against photoemission (Yang et al., arXiv:2405.12575)."}, "notes": ["A mean splitting is over a k-mesh with points where symmetry allows no splitting, which in our tests made it typically 5% too low, and can hide most of a small one.", "The remaining notes are on the crystal's structure and ground state.", "r²SCAN+U can choose the wrong magnetic order, or give one to a crystal that really has none.", "A U can give moments to a compound with one d electron that really has none, as it does the metal SrVO₃, and VO₂, whose ions really pair."], "structure": {"cell": {"a": 4.534, "c": 9.077}, "sites": [["Sn", "2a", 0, 0, 0], ["Ge", "2a", 0, 0, 0.3342], ["V", "2a", 0, 0, 0.6663], ["O", "4c", 0.1835, 0.1835, 0.4981], ["O", "4c", 0.2012, 0.2012, 0.178], ["O", "4c", 0.2051, 0.2051, 0.8273]], "relaxed_in": "r²SCAN+U (U = 1 eV on V)", "starting_structure": "a calculated one from the Alexandria database"}, "values": {"is_altermagnet": true, "largest_spin_moment_within_a_sphere_μB": 0.82, "wave_type": "d", "mean_splitting_in_the_top_1_eV_of_filled_states_eV": 0.024, "mean_splitting_in_the_bottom_1_eV_of_empty_states_eV": 0.066, "largest_splitting_in_those_filled_states_eV": 0.21, "is_clearly_below_other_sorts_of_order": true, "best_other_order_less_best_altermagnet_meV_per_magnetic_atom": 2.2}, "ground_state": {"method": "r²SCAN+U", "program": "dft", "energy_above_hull_meV_per_atom": 23, "magnetic_order": "antiferromagnetic"}, "notes_on_the_results": {"notes": ["In the calculated order, spins are parallel out to 4.53 Å, and opposed in all of the V–V pairs at 5.56 Å and in none at 6.41 Å. The real crystal's pattern can be another.", "It is an altermagnet, of d-wave type. No translation or inversion takes one spin's atoms to the other's, but a fourfold screw rotation does. So the two spins' bands are split, with a sign that changes across two surfaces through Γ. Of the orders that were searched, the best that isn't an altermagnet lies 2.2 meV per V higher. That compares the best order of each sort on the structure and k-points of the search's rougher runs, and so leaves out what each gains by relaxing. An order that alternates from cell to cell is no altermagnet. For each of the 5 distinct ways to double the cell, the one that is most like this order was also run, with no atom moved from this order's own relaxed structure. The lowest of those, which alternates across the (001) planes, lies 2.2 meV per V higher. The energy that is given for the best other order counts the lowest of the doubled cells too.", "The splittings leave out spin–orbit coupling, and are between each band and the same band of the other spin at its k-point. The largest splitting found in the top 1 eV of the filled states is 0.21 eV, between −0.21 and 0.00 eV from the valence top, at a point near k = (0.26, 0.26, 0). Bands are paired in order of energy, which understates a splitting where they cross. Here k is in the reciprocal axes of the conventional cell."]}, "run_times": {"this_property": ["r²SCAN+U single point (18 atoms, 128 k-points, spin-polarised): 47 s on 4 vCPUs (AMD EPYC).", "r²SCAN+U single point, 5 runs (36 atoms, 64 k-points, spin-polarised): 16 to 39 s each on 16 vCPUs (AMD EPYC), summing to 2.4 min.", "Together these used 42 vCPU-minutes."]}}